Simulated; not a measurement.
{"formula": "La3UO7", "space_group": "Cmcm", "property": "magnetic ground state among collinear orders", "method": {"name": "r²SCAN+U (U = 1 eV on uranium)", "program": "dft", "known_error": "On oxides and halides of Ce and uranium we have tested it on only two measured magnets, which are too few to give its error."}, "notes": ["The moments are spins alone, and a site's is that within a sphere whose radius is about 0.4 of its atom's shortest bond.", "A label such as O2 counts that element's sites, in the structure's order.", "The values with spin–orbit coupling rest on a further run, with no atom moved and the spins started along c. All the others leave it out. A small change in an actinide's spin doesn't show that the coupling matters little.", "The moments on uranium are the spins alone, without the orbital moment, which opposes the spin and is usually as large or larger. The real moments on uranium, and their order, may be quite different, or they may vanish.", "In our tests on UO₂, CeO₂ and CeF₃, the gap in r²SCAN+U was about 1 to 3 eV too narrow (against the measured gaps in Chen and Kaltsoyannis, J. Phys. Chem. C 126, 11426, 2022; Lukens et al., Chemical Science, 2023; and Itoh et al., Journal of Luminescence, 2009).", "With spin–orbit coupling a gap in r²SCAN+U is usually too narrow, so it needn't be nearer the real one than the gap without."], "caution": "Some of these results are doubtful; see the notes after them.", "values": {"magnetic_order": "ferromagnetic", "kind_of_order_is_decided_in_this_method": false, "net_moment_μB_per_formula_unit": 1.0, "magnetisation_T": 0.065, "site_moments_μB": {"U": 0.88, "O2": -0.03, "O4": -0.03}, "with_spin_orbit": {"sizes_of_spin_moments_μB": {"U": 0.81}, "net_spin_moment_μB_per_formula_unit": 0.93}, "without_it_on_the_same_k_points": {"sizes_of_spin_moments_μB": {"U": 0.88}, "net_spin_moment_μB_per_formula_unit": 1.0}, "list_of_orders": [{"order": "spins opposed in none of the U–U pairs at 4.03 Å and all at 6.87 Å", "energy_meV_per_magnetic_atom": 0.0}, {"order": "parallel spins", "energy_meV_per_magnetic_atom": 0}, {"order": "spins opposed in none of the U–U pairs at 4.03 Å and half at 6.87 Å", "energy_meV_per_magnetic_atom": 0.0}, {"order": "spins opposed in half of the U–U pairs at 4.03 Å and all at 6.87 Å", "energy_meV_per_magnetic_atom": 0.4}, {"order": "spins opposed in all of the U–U pairs at 4.03 Å and all at 6.87 Å", "energy_meV_per_magnetic_atom": 0.7}]}, "structure": {"cell": {"a": 7.88, "b": 11.267, "c": 8.058}, "sites": [["La", "4a", 0, 0, 0], ["La", "8g", 0.2345, 0.2639, 0.25], ["U", "4b", 0, 0.5, 0], ["O", "4c", 0, 0.1345, 0.25], ["O", "4c", 0, 0.4206, 0.25], ["O", "4c", 0, 0.8708, 0.25], ["O", "16h", 0.2028, 0.3773, 0.5281]], "relaxed_in": "r²SCAN+U (U = 1 eV on uranium)", "starting_structure": "a calculated one from the Alexandria database"}, "ground_state": {"method": "r²SCAN+U", "program": "dft", "energy_above_hull_meV_per_atom": 0}, "notes_on_the_results": {"notes": ["By their coarse meshes of k-points, the list's energies can be several meV off.", "The lowest orders that were compared lie within 1 meV per magnetic atom of each other, so in this method the crystal would order only below about 10 K, if at all, unless other pairs of spins couple more strongly.", "The magnetic order is undecided, since the lowest states are too close to rank with confidence. One of them has opposed spins and no net moment, and the values are for another.", "This is the lowest state found from ten collinear starts. The list's distances and energies, per U, are from rougher runs with fewer k-points, on the structure relaxed from parallel spins. With the full k-points, and relaxed only where that promised a gain, the best other state lies within 0.1 meV per U of it. In the rougher runs, an opposed order at +0.4 meV per U has a gap in r²SCAN+U that is 0.09 eV wider than parallel spins'. The list leaves out further states, from +0.4 up.", "The electrons with a U may settle in several states, and this is the lowest that a search found in this cell."]}}